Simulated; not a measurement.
{"formula": "BaPdO2", "space_group": "P4/mmm", "property": "orbital make-up of the electronic states", "method": {"name": "r²SCAN, with Löwdin's projections of the states", "program": "our DFT code", "known_error": "In our tests on 61 crystals, our DFT code and VASP agreed within 0.05 eV on a centre and 1 point on a share nine times in ten, but another choice of orbitals often changes a share by 10 to 60% of itself, and typically moves a centre by 0.1 eV, or by 0.3 for an early metal's d and 0.7 for a metal's p."}, "notes": ["Our DFT code projects the states on free atoms' orbitals, made orthogonal by Löwdin's method, and our own script averages over energy, so counts and shares are approximate.", "A shell's centre is the mean energy of the middle 80% of its filled states, over all its element's atoms, and its marks are the means around their 10% and 90% points. Its count includes its share of the bonds, so a formally empty shell has one too.", "What a shell has below the lowest energy that is counted, as in the 2s bands of N, O and F, is left out, so its count can be short.", "Energies are from the Fermi level, and states are counted down to −12 eV, or −17 for Ba 5p. A shell may have gaps between its marks, so its centre is a mean and needn't be a level. Weight in a distant band can pull a mark far out, and the centre too.", "Densities of states are of both spins, and are converged to about 5%, except beside narrow peaks and in dips. Those at the Fermi level are averaged over about 0.1 eV, so beside a steep edge they take in its tail.", "The rest of the states lies in shells that aren't named, such as most elements' outer s, or in no orbital, as between the atoms. Most metals' empty p shells aren't projected on, so their neighbours' counts and shares take in part of that weight.", "The empty d shell of Ba is projected on for the shares, and not for the counts.", "The d shell of Ba is wide enough to take in part of the neighbours' states, so its weight at the Fermi level can be too high.", "These states are calculated without spin–orbit coupling, which would split Ba 5p."], "caution": "The crystal's structure or ground state is in some doubt; see the notes after the results.", "structure": {"cell": {"a": 4.103, "c": 3.776}, "sites": [["Ba", "1a", 0, 0, 0], ["Pd", "1d", 0.5, 0.5, 0.5], ["O", "2e", 0, 0.5, 0.5]], "relaxed_in": "r²SCAN", "starting_structure": "a calculated one from the Alexandria database"}, "values": {"filled_shells": {"Ba 5p": {"electrons_per_atom": 5.9, "centre_eV": -11.34, "lower_mark_eV": -11.7, "upper_mark_eV": -9.8}, "Pd 4d": {"electrons_per_atom": 8.6, "centre_eV": -2.62, "lower_mark_eV": -5.2, "upper_mark_eV": -0.5}, "O 2p": {"electrons_per_atom": 5.2, "centre_eV": -2.87, "lower_mark_eV": -5.6, "upper_mark_eV": -0.5}}, "states_at_the_fermi_level_per_eV_per_atom": 0.38, "mean_states_per_eV_per_atom_in_ranges_from_the_fermi_level": {"−1.5 to 0 eV": 0.9, "−0.3 to 0 eV": 1.01, "0 to 0.3 eV": 0.19, "0 to 1.5 eV": 0.16}, "shares_at_the_fermi_level_percent": {"O 2p": 49, "Pd 4d": 45, "Ba 5d": 2, "the rest": 4}, "states_at_the_fermi_level_per_eV_per_atom_of_its_element": {"Ba 5d": 0.029, "Pd 4d": 0.69, "O 2p": 0.37}}, "ground_state": {"method": "r²SCAN", "program": "our DFT code", "energy_above_hull_meV_per_atom": 66, "magnetic_order": "none"}, "notes_on_the_results": {"notes": ["Within 1.5 eV of the Fermi level the density of states, per eV and atom and averaged over about 0.1 eV, is highest (1.30) at −0.35 eV. It stays above half of that from −2.48 to −0.03 eV, which reaches beyond those 1.5 eV. Within 1.5 eV of the Fermi level it is lowest (0.10) at +0.45 eV.", "The remaining notes are on the crystal's structure and ground state.", "The crystal's relaxation began in space group Cmme with 8 atoms in the primitive cell, and ended within 0.03 Å of the higher symmetry of space group P4/mmm.", "The crystal lies 66 meV per atom above another structure of this formula, one from our own calculations in space group Pnma."]}, "run_times": {"this_property": ["Our DFT code, r²SCAN single point with density of states, 2 runs (4 atoms, 810 k-points, 4,352-point k-mesh for the density of states): 29 to 35 s each on 4 vCPUs (Intel Xeon).", "Of these, the runs added for the analysis of the shells (methods run: r²SCAN) used 2.3 vCPU-minutes.", "Of these, the runs added for the analysis of the Fermi level (methods run: r²SCAN) used 1.9 vCPU-minutes.", "A calculation may also rest on runs that weren't added for it."]}}